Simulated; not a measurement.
{"formula": "Bi6TiV2O16", "space_group": "C2", "property": "Pockels effect", "method": {"name": "r²SCAN perturbation theory for χ⁽²⁾, the Raman tensors, the Born charges and the vibrations at Γ, in a clamped cell at 0 K and at low optical frequency", "program": "The DFT code, with our own scripts for combining those by Veithen, Gonze and Ghosez's formula", "known_error": "In our tests on ten bulk crystals with gaps over 1.5 eV in r²SCAN, a main entry was typically 16% from the measured one and 0.6 to 1.3 times it, but three or four times off against films of AlN and GaN, and other entries were rougher."}, "notes": ["r is in Voigt's notation, with x along a, y along b and z normal to both. Symmetry gives the entries that aren't listed, and all change sign in the inverted crystal.", "Each largest value is over all polarisations of the light and directions of the field. The field's sense, which isn't given, is the one that makes r positive, and its parts' signs follow that.", "A field E changes the refractive index n by −n³rE/2.", "The electrons' and the ions' parts are given for the six largest entries only.", "Where a cation has a lone pair, as Pb, Bi and Sn can, r²SCAN can greatly overstate the polar distortion, as it did in PbTiO₃ and Sn₂P₂S₆.", "The tests that give the known error had no compound of Bi.", "The values leave out spin–orbit coupling."], "values": {"largest_r_pm_per_V": 6.89, "largest_n3r_pm_per_V": 88.9, "largest_n3r_over_the_permittivity_along_the_field_pm_per_V": 1.95, "of_the_largest_r": {"light_polarised": "at θ = 48° from z and φ = 68° from x", "field": "at θ = 38° from z and φ = 51° from x", "electrons_part_pm_per_V": 0.24, "ions_part_pm_per_V": 6.65, "clamped_permittivity_along_the_field": 54.9, "vibrations_that_give_most": [{"frequency_cm-1": 75, "part_pm_per_V": 2.44, "kinetic_energy": "55% on Bi, 28% on O and 13% on V"}, {"frequency_cm-1": 47, "part_pm_per_V": 1.41, "kinetic_energy": "69% on Bi and 27% on O"}]}, "of_the_largest_n3r_over_the_permittivity": {"light_polarised": "at θ = 28° from z and φ = 83° from x", "field": "at θ = 71° from z and φ = 81° from x", "refractive_index": 2.363, "r_pm_per_V": 5.7, "electrons_part_pm_per_V": 0.2, "ions_part_pm_per_V": 5.5, "clamped_permittivity_along_the_field": 38.6, "vibrations_that_give_most": [{"frequency_cm-1": 298, "part_pm_per_V": 1.06, "kinetic_energy": "90% on O"}]}, "r_pm_per_V": {"r32": 5.01, "r43": 4.9, "r61": 3.41, "r22": 2.7, "r63": 2.47, "r12": -1.74, "r41": 1.45, "r52": -0.34}, "electrons_parts_pm_per_V": {"r32": 0.09, "r43": 0.09, "r61": 0.26, "r22": 0.56, "r63": -0.02, "r12": 0.26}, "ions_parts_pm_per_V": {"r32": 4.92, "r43": 4.81, "r61": 3.15, "r22": 2.14, "r63": 2.49, "r12": -2.0}, "refractive_indices_for_light_polarised": {"at θ = 79° from z and φ = 180° from x": 2.309, "along b": 2.309, "at θ = 11° from z and φ = 0° from x": 2.379}}, "structure": {"cell": {"a": 15.642, "b": 5.554, "c": 11.473, "beta": 133.17}, "sites": [["Bi", "4c", 0.0059, 0, 0.3481], ["Bi", "4c", 0.164, 0.4983, 0.6794], ["Bi", "4c", 0.1757, 0.5588, 0.0157], ["Ti", "2a", 0, 0.966, 0], ["V", "4c", 0.1341, 0.4544, 0.2794], ["O", "2b", 0, 0.2461, 0.5], ["O", "2b", 0, 0.7611, 0.5], ["O", "4c", 0.0443, 0.6943, 0.1606], ["O", "4c", 0.0575, 0.1956, 0.1632], ["O", "4c", 0.1468, 0.4368, 0.4359], ["O", "4c", 0.1468, 0.7355, 0.8224], ["O", "4c", 0.1473, 0.915, 0.0664], ["O", "4c", 0.1499, 0.2307, 0.8182], ["O", "4c", 0.263, 0.4749, 0.3267]], "relaxed_in": "r²SCAN", "starting_structure": "a guess, made by putting other elements into another crystal's structure, and relaxing or resizing it with learned potentials"}, "ground_state": {"method": "r²SCAN", "program": "dft", "energy_above_hull_meV_per_atom": 0, "magnetic_order": "none"}, "notes_on_the_results": {"notes": ["The electrons' response keeps r²SCAN's own gap, which is about 2.6 eV on its k-mesh, though a mesh can miss the band edges. The cell is clamped, as above its acoustic resonances, so the part that a piezoelectric strain adds is left out.", "An assumed error of 0.06 eV/Å² in the force constants could change the largest r by about 0.72 pm/V.", "The product n³r is largest for about the same light and field as r.", "The remaining notes are on the crystal's structure and ground state.", "Without spin–orbit coupling, a wide gap in r²SCAN of an oxide of Bi is typically within about 10% of the measured edge of absorption."]}, "run_times": {"this_property": ["r²SCAN DFPT Raman tensors and χ⁽²⁾ with their ground state (25 atoms, 32 k-points, further k-points of its own for the field's response): 5.3 min on 16 vCPUs (Intel Xeon).", "r²SCAN DFPT Γ-point phonons, permittivity and Born charges with their ground state (25 atoms, 45 k-points, further k-points of its own for the field's response): 2.5 min on 16 vCPUs (Intel Xeon).", "r²SCAN DFPT Γ-point phonons with their ground state (25 atoms, 160 k-points): 8.2 min on 16 vCPUs (Intel Xeon).", "Together these used 4.3 vCPU-hours."]}}